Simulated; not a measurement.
{"formula": "MgZr5Ru6", "space_group": "Immm", "property": "Bader charges", "method": {"name": "r²SCAN, with Bader's analysis of the density", "program": "our DFT code", "known_error": "In our tests on over 100 crystals, our DFT code's and VASP's mean charges of an element differed by 0.01 e in the median, and by about 0.3 e at most, in perchlorates, where our DFT code's match a calculation with all the electrons."}, "notes": ["Sites are numbered by element in the order of the structure's list, and are given only where an element's atoms differ by 0.05 e or more.", "A Bader charge is not an oxidation state: in a salt it's usually smaller, and in an alloy it also counts how the atoms share the space.", "Our own script averages the atoms' charges, and gives any maximum of the density on a bond between two like atoms of a non-metal or metalloid to those atoms.", "Electrons between the atoms, as in an electride, count as an atom's unless the density has a maximum there."], "values": {"mean_charges_e": {"Mg": 1.58, "Zr": 1.55, "Ru": -1.55}, "charges_of_unlike_sites_e": {"Ru1": -1.61, "Ru2": -1.52}, "mean_basin_volumes_Å3": {"Mg": 5.3, "Zr": 12.9, "Ru": 22.1}}, "structure": {"cell": {"a": 4.572, "b": 6.485, "c": 13.678}, "sites": [["Mg", "2a", 0, 0, 0], ["Zr", "2d", 0.5, 0, 0.5], ["Zr", "4i", 0, 0, 0.3314], ["Zr", "4j", 0.5, 0, 0.1584], ["Ru", "4h", 0, 0.2422, 0.5], ["Ru", "8l", 0, 0.2532, 0.1687]], "relaxed_in": "r²SCAN", "starting_structure": "a calculated one from the Alexandria database"}, "ground_state": {"method": "r²SCAN", "program": "our DFT code", "energy_above_hull_meV_per_atom": 0, "magnetic_order": "none"}, "run_times": {"this_property": ["Our DFT code, r²SCAN single point with Bader charges (12 atoms, 480 k-points): 16 s on 16 vCPUs (Intel Xeon)."]}}